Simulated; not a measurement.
{"formula": "Na2CaPaF8", "space_group": "I-4m2", "property": "refractive index and optical absorption", "method": {"name": "r²SCAN by independent particles, moved to HSE06's gap, without excitons, local fields, phonons or spin–orbit coupling", "program": "dft", "known_error": "In our test on PbTe, whose gap spin–orbit coupling nearly closes, this method falsely made it a solar cell of 28% efficiency."}, "notes": ["Spin–orbit coupling, which is left out, splits a partly filled f shell, and may change the gap and this spectrum markedly.", "The onsets share the error of HSE06's gap. We have no test on such magnets, and in our tests on four magnetic dioxides of actinides HSE06 missed the measured gap by 0.3 eV on average.", "The remaining notes are on the crystal's structure and ground state.", "Few compounds of Pa have been made, so a missing competing phase is likelier than usual.", "A partly filled 5f shell has several states in r²SCAN, and a calculation can end in one that is up to 0.1 eV per atom above the lowest, with another gap and another ranking of the magnetic orders.", "r²SCAN puts the filled 5f levels of protactinium too high and the empty ones too low, so the real gap may be much wider than r²SCAN's, as it was by 1.5 to 2 eV in our tests of three dioxides.", "With spin–orbit coupling a gap in r²SCAN is usually too narrow, so it needn't be nearer the real one than the gap without.", "r²SCAN can choose the wrong magnetic order, or give one to a crystal that really has none."], "caution": "Some of these results are doubtful; see the notes after them.", "structure": {"cell": {"a": 5.49, "c": 10.919}, "sites": [["Na", "2a", 0, 0, 0], ["Na", "2c", 0, 0.5, 0.25], ["Ca", "2b", 0, 0, 0.5], ["Pa", "2d", 0, 0.5, 0.75], ["F", "16j", 0.2371, 0.2537, 0.6271]], "relaxed_in": "r²SCAN", "starting_structure": "a calculated one from the Open Quantum Materials Database"}, "values": {"refractive_index_at_long_wavelengths": 1.46, "electronic_permittivity": 2.14, "refractive_index_at_589_nm": 1.47, "refractive_index_at_589_nm_by_polarisation": {"across c": 1.47, "along c": 1.48}, "birefringence_at_long_wavelengths": 0.014, "birefringence_at_589_nm": 0.016, "abbe_number": 90, "onset_of_direct_absorption_at_1_per_μm_eV": 5.39, "onset_above_band_gap_eV": 2.19, "onset_of_direct_absorption_at_10_per_μm_eV": 8.94, "direct_absorption_at_589_nm_per_μm": 0, "efficiency_of_an_ideal_solar_cell_0.5_μm_thick_by_direct_absorption_percent": 0.1}, "ground_state": {"method": "r²SCAN", "program": "dft", "energy_above_hull_meV_per_atom": 15, "magnetic_order": "ferromagnetic", "kind_of_order_is_decided_in_this_method": false}, "notes_on_the_results": {"notes": ["Spin–orbit coupling takes much of r²SCAN's gap, so this spectrum, which lacks it, may be far from the real one.", "Every transition is moved up by 2.35 eV, which makes the least direct gap 3.25 eV, as in HSE06. The band gap in HSE06 is 3.19 eV, and without phonons nothing is absorbed between the two.", "The transition across r²SCAN's least direct gap, at Γ, is forbidden or nearly so: its Kane energy 2|p|²/m is under 0.01 eV. No transition at that point up to 3.0 eV higher has a mean Kane energy of 1 eV.", "Direct absorption that is under 1 per μm, but can still matter in a thick piece, begins at the least direct gap of 3.25 eV.", "Some polarisation reaches 1 per μm at 5.34 eV, and each has done so by 8.15 eV. But they don't all reach it at once until 8.74 eV. By axis, it is first reached at 8.15 eV across c and 5.34 eV along c.", "Up to 10 eV, the mean ε₂, smoothed by 0.1 eV, has peaks of 0.17 at 5.6 eV and 1.2 at 9.8 eV.", "Sunlight (AM1.5G) offers 1.1 mA/cm² above the band gap of 3.19 eV, of which a film 500 nm thick on a mirror, with no reflection at its front, absorbs 0.0 by direct transitions. With only the radiative loss of a perfect absorber with that gap, a film's efficiency would be 0.1%. That is as uncertain as the absorption near the edge.", "The shift exceeds the gap that it corrects, so the strength of the absorption near the edge is uncertain. Where that absorption is strong, the index is uncertain too, even at long wavelengths. In a magnet one shift for all transitions is crude, and those within an ion's own shell, which colour many such crystals, are missing. With Pa, spin–orbit coupling could lower the edge by anything from almost nothing to about 1.2 eV, and no value from this spectrum is corrected for that. If p, d or f levels of Pa form a band edge, spin–orbit coupling mixes them, which can brighten a weak or forbidden transition, though not one that parity forbids, and can shrink the spread between polarisations. r²SCAN misplaces the f levels of Pa, so the transitions from or to them are unreliable.", "The remaining notes are on the crystal's structure and ground state.", "The ground state's moments on protactinium are the spins alone, without the orbital moments that spin–orbit coupling brings. The real moments on protactinium, and their order, may be quite different, or they may vanish.", "The magnetic order is undecided, since the lowest states are too close to rank with confidence."]}, "run_times": {"this_property": ["HSE06 single point with band energies, 2 runs (12 atoms, 75 k-points, bands at 4 k-points, spin-polarised): 87 to 92 s each on 16 vCPUs (AMD EPYC).", "PBEsol+U single point, 2 runs (12 atoms, 16 k-points, spin-polarised): 9 to 13 s each on 4 vCPUs (Intel Xeon).", "PBEsol+U search for the lowest filling of the orbitals (12 atoms, 16 k-points, spin-polarised, light settings): 18 s on 4 vCPUs (Intel Xeon).", "r²SCAN single point with independent-particle optics, 2 runs (12 atoms, 256 k-points, spin-polarised): 86 s (1 k-point for the optics, 33 empty bands) and 11 min (53 empty bands, k·p interpolation between the k-points) on 4 vCPUs (Intel Xeon).", "Together these used 1.7 vCPU-hours."]}}